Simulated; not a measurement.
{"formula": "Na2CeInSe4", "space_group": "P2/m", "property": "electric field gradients and quadrupole couplings", "method": {"name": "r²SCAN+rVV10", "program": "dft", "known_error": "In our tests on 74 crystals, none a known magnet or with a U, 83 quadrupole couplings lay typically 10% from the measured ones, but small ones can be far off, and in four salts with nearly degenerate d orbitals Fe's Mössbauer splittings were mostly 1.6 to 3 times too large."}, "notes": ["The gradients are for atoms at rest. Vzz is the tensor's principal value of largest size. A coupling is the size of eQVzz/h, for the isotope's tabulated quadrupole moment Q (Stone, IAEA, INDC(NDS)-0833, 2021). A site's number counts its element's sites in the structure's order.", "Spin–orbit coupling is left out, which can move the gradients at and beside Ce and In. In our tests it moved some heavy elements' by next to nothing, and Bi's in Bi₂Se₃ by over half.", "The gradients are those of the magnetic state, whose order, uneven filling of the orbitals or slight distortion can give a site a gradient or an asymmetry that the structure's symmetry forbids. Where it makes a site's atoms differ, the largest is given. An NQR line leaves out the hyperfine field of that order, which would split it.", "The remaining notes are on the crystal's structure and ground state.", "r²SCAN leaves the 4f electron of trivalent Ce at the Fermi level, which can make an insulator a metal. A partly filled 4f shell has several states in r²SCAN, and a calculation can end in one that is up to 0.1 eV per atom above the lowest.", "r²SCAN+rVV10 can give a metal moments that are too large, or that the real one lacks, and can choose the wrong order."], "caution": "The crystal's structure or ground state is in some doubt; see the notes after the results.", "values": {"sites": {"Na1": {"Vzz_1e21_V_per_m2": -0.15, "asymmetry": 0.28, "isotope": "23Na", "quadrupole_coupling_size_MHz": 0.376, "highest_NQR_line_MHz": 0.191}, "Na2": {"Vzz_1e21_V_per_m2": -0.18, "asymmetry": 0.61, "isotope": "23Na", "quadrupole_coupling_size_MHz": 0.461, "highest_NQR_line_MHz": 0.244}, "Ce": {"Vzz_1e21_V_per_m2": null}, "In": {"Vzz_1e21_V_per_m2": 2.29, "asymmetry": 0.76, "Vzz_axis": "at 82° to its shortest bond (to Se)", "isotope": "115In", "quadrupole_coupling_size_MHz": 42.8, "highest_NQR_line_MHz": 6.79}, "Se1": {"Vzz_1e21_V_per_m2": 14.9, "asymmetry": 0.12}, "Se2": {"Vzz_1e21_V_per_m2": -17.4, "asymmetry": 0.53}}}, "structure": {"cell": {"a": 7.144, "b": 4.129, "c": 7.347, "beta": 109.25}, "sites": [["Na", "1a", 0, 0, 0], ["Na", "1e", 0.5, 0.5, 0], ["Ce", "1f", 0, 0.5, 0.5], ["In", "1g", 0.5, 0, 0.5], ["Se", "2m", 0.2568, 0, 0.7403], ["Se", "2n", 0.2736, 0.5, 0.2713]], "relaxed_in": "r²SCAN+rVV10", "starting_structure": "a calculated one from the Alexandria database"}, "ground_state": {"method": "r²SCAN+rVV10", "program": "dft", "energy_above_hull_meV_per_atom": 40, "magnetic_order": "ferromagnetic", "kind_of_order_is_decided_in_this_method": false}, "notes_on_the_results": {"notes": ["In 10²¹ V/m², Vzz comes out as +3.18 (asymmetry 0.06) at Ce. That isn't given as a value, since the f shell may be partly filled, and this calculation can't be relied on for which of its orbitals are filled.", "By Löwdin's projections, In's p orbital along the axis of Vzz holds 0.52 electrons, and the two across it 0.53 each on average. These counts move charge from anions to cations, so they compare only between sites with like neighbours, and to about 0.03 electron. In our tests an imbalance of under 0.2 electron followed the gradient poorly.", "At Na1, Na2, Se1 and Se2, a coarser mesh of k-points may change the gradient by up to a quarter, or by 0.04 × 10²¹ V/m² where it is small.", "The remaining notes are on the crystal's structure and ground state.", "The magnetic order is undecided, since the lowest states are too close to rank with confidence."]}, "run_times": {"this_property": ["r²SCAN+rVV10 single point with electric field gradients, 2 runs (8 atoms, spin-polarised): 87 s (972 k-points) and 5.7 min (1,936 k-points) on 16 vCPUs (Intel Xeon).", "r²SCAN+rVV10 single point (8 atoms, 432 k-points, spin-polarised): 1.8 min on 16 vCPUs (Intel Xeon).", "Together these used 2.4 vCPU-hours."]}}